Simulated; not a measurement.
{"formula": "Rh2PtSb", "space_group": "Immm", "property": "optical response and colour of a metal", "method": {"name": "r²SCAN", "program": "dft", "known_error": "In our tests on 21 metals, its reflectance near 633 nm missed the measured one by 4 percentage points in the median, but by 19 to 28 in copper, TiN and AuAl₂, and in an earlier test by 38 in VN."}, "notes": ["The spectrum is that of independent particles, without local fields or spin–orbit coupling. The free electrons' damping isn't calculated, but taken as 0.1 eV. The transitions between bands are smeared by 0.1 eV, and their lifetimes, which would smooth peaks and dips, are left out.", "A reflectance is a flat surface's at normal incidence, and the colour is that of its mirror reflection in daylight. They and ε are means over polarisations. The film is free-standing and has that mean ε, and the sunlight is AM1.5G. The sphere is far smaller than the wavelength, and a value for a range is a mean over photon energy.", "The lowest plasmon is taken as the first energy at which ε₁ rises through zero with an ε₂ under 2, or under 5 if that zero is sharp. The strongest peak of energy loss can lie far higher. Over 8 eV ε₁ often grazes zero, so the plasmon can be many eV wide, and another zero could have counted. Its energy hasn't been tested against measurement."], "caution": "The crystal's structure or ground state is in some doubt; see the notes after the results.", "structure": {"cell": {"a": 4.009, "b": 4.2, "c": 7.438}, "sites": [["Rh", "4i", 0, 0, 0.2601], ["Pt", "2b", 0, 0.5, 0.5], ["Sb", "2d", 0.5, 0, 0.5]], "relaxed_in": "r²SCAN", "starting_structure": "a calculated one from the Alexandria database"}, "values": {"unscreened_plasma_energy_of_free_electrons_eV": 4.85, "least_unscreened_plasma_energy_over_polarisations_eV": 4.01, "polarisation_of_plasmon_and_onset": "along c", "lowest_plasmon_eV": 21.96, "interband_onset_eV": null, "reflectance_percent": {"450 nm": 58, "550 nm": 60, "633 nm": 62, "650 nm": 62}, "permittivity_at_633_nm": {"ε1": -6.3, "ε2": 26}, "interband_ε2": {"0.5 eV": 44, "0.75 eV": 38, "1 eV": 34, "1.25 eV": 39, "1.5 eV": 36, "2 eV": 25, "3 eV": 12, "5 eV": 8.0}, "plasmonic_quality_−ε1/ε2_at_633_nm": 0.25, "colour_CIELAB": {"L*": 82, "a*": 2, "b*": 3, "C*": 3}, "sunlight_absorbed_by_an_opaque_piece_percent": 37, "daylight_through_a_10_nm_film_percent": 21, "width_of_hyperbolic_range_eV": 0.0, "absorption_of_a_small_sphere_in_water_um2_per_um3": {"400 to 700 nm": 15, "700 to 1350 nm": 4.0}, "mean_interband_ε2_from_800_to_2500_nm": 38}, "ground_state": {"method": "r²SCAN", "program": "dft", "energy_above_hull_meV_per_atom": 89, "magnetic_order": "none"}, "notes_on_the_results": {"notes": ["The free electrons' plasma energy is 4.85 eV (4.6 along a, 4.0 along b and 5.8 along c). The plasmon is given for light polarised along c, where the crystal conducts best. That polarisation's ε₁ first rises through zero at 3.74 eV, but with an ε₂ of 7.6 that is too damped to count as a plasmon. The lowest zero that is sharp, or has little loss, is the plasmon at 21.96 eV.", "For light polarised along c, the ε₂ of the transitions between bands is already over 1 at 0.3 eV, the lowest energy that is looked at, so no onset is given. A clear window, in which it stays under 1 just above the plasmon, is looked for only where the plasmon lies under 5 eV.", "At 633 nm, depending on the polarisation, it reflects 62% along a, 60% along b and 65% along c, a contrast of 6 points by the unrounded values.", "The absorption of a small sphere of it in water has no strong, clear peak between 0.5 and 5 eV, but rises to 54 μm² per μm³ by 5 eV. The sphere's plasmon needs ε₁ near −3.5 and a small ε₂.", "From 0.81 eV to 1.44 eV, ε₁ is negative for one polarisation and positive for another, and that is the widest of several such stretches. But to count as hyperbolic it has to be larger in size than ε₂ in both, and no such range is 0.05 eV wide. Within that stretch it comes nearest at 1.07 eV, where ε is 3.7 + 38i along a, 13 + 39i along b and −16 + 32i along c.", "The remaining notes are on the crystal's structure and ground state.", "Another structure of this formula, one from Alexandria in space group P4/mmm, lies 75 meV per atom below the crystal."]}, "run_times": {"this_property": ["r²SCAN single point with independent-particle optics (4 atoms, 972 k-points, 486-point k-mesh for the optics, 70 bands, k·p interpolation between the k-points): 82 s on 4 vCPUs (Intel Xeon)."]}}